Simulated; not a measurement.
{"molecule": "BCl3(AsH3)", "what": "The cross section and rate for the ionisation of (arsine)trichloroboron by electrons, with its polarisability, in the gas", "formula": "H3AsBCl3", "ligands": {"AsH3": "arsine"}, "about": "Each species is calculated as one molecule in vacuum, in its lowest form found. Molecules are chosen to fill series, and some have never been made.", "series": ["The ions of MCl3(AsH3), in the gas", "The ions of B(AsH3)X3, in the gas", "The ions of BCl3L (L neutral), in the gas", "The ions of BClₙ(AsH3), in the gas"], "method": {"structure": "The lowest form found of the neutral, a singlet, from starts that the learned potential OrbMol-v2 proposed. It was relaxed in ωB97X-D3(BJ), in PySCF.", "cross_section": "The binary-encounter-Bethe (BEB) model of Kim and Rudd (Phys. Rev. A 50, 3954), a formula with no fitted constant, on the binding and kinetic energies of Hartree–Fock orbitals from PySCF 2.15.1. Those are in def2-TZVP. The level with the largest share (94%) of the orbital that ωB97X-D3(BJ)'s ion lacks is moved to ωB97M-V's vertical ionisation energy, as is any that lies above that, and the others keep Hartree–Fock's energies, which are often too deep. The rates depend strongly on those levels, so they're rougher than the peak. It's the total over all the ions that a collision gives, but leaves out excitation followed by autoionisation. Orbitals of like energies are listed together. Atoms beyond Ne have that basis uncontracted, and SBKJC core potentials, after Huo and Kim (Chem. Phys. Lett. 319, 576). Ionisation from those cores is left out.", "on_G₀W₀'s_levels": "The same sum, on ωB97X-D3(BJ)'s orbitals in that basis, with their binding energies from PySCF's G₀W₀ (density-fitted, by analytic continuation), and with no level moved. Each estimates a band of the photoelectron spectrum, without spin–orbit coupling, though beyond about 20 eV a real band often breaks up into satellites. Levels that DFT puts deeper than 40 eV only keep DFT's energies, and are marked so. A level's make-up is Löwdin's, in the free atoms' orbitals.", "dipole_and_polarisability": "ωB97M-V without its VV10 term, in PySCF, with all electrons in x2c-TZVPPall and diffuse functions. The polarisability is the electronic part alone, from the dipole in small static fields."}, "checks_against_measurements": ["On 13 measured peak cross sections of main-group molecules (etchants, CO2 and halides of Si, Ga, Ge and Sn), BEB on Hartree–Fock's levels is off by a mean of 1.54 Å² (20.6%), and it misses the limits that were set beforehand (20% in values, 50% in their differences, and 85% of those with the right sign). Its mean signed error is -9.8%, and its largest is 3.71 Å². Its differences between related molecules are 38% off, and 10 of the 11 that are clearly not zero have the right sign. On those 13, BEB on G₀W₀'s levels is off by 22.7%, and misses the limits too. On 7 more (alcohols, oxides of nitrogen and C2H2), which are too few to judge, the two are off by 12.5% and 20.6%, or 16.1% and 19.5% with a rough value for SiMe4.", "The rates, and the cross sections away from the peak, aren't checked.", "On 240 measured photoelectron bands up to 20 eV, of 50 small closed-shell molecules with no metal (matched in order), G₀W₀ is off by a mean of 0.24 eV (1.6%) and at most 1.0 eV, which passes the limit of 3% that was set beforehand. On 58 measured first bands of closed shells, many with heavy atoms, G₀W₀ is off by a mean of 0.15 eV (1.3%) and at most 0.5 eV, which passes the limit of 3% that was set beforehand. Radicals' aren't checked.", "On 16 measured polarisabilities (of hydrides, halides, three metallocenes and OsO4), ωB97M-V is off by a mean of 0.31 Å³ (3.6%), which passes the limit of 6% that was set beforehand, as do its trends. It had no case like this one, so this counts as unchecked."], "vertical_ionisation_energy_eV": {"ωB97M-V": 10.31, "PBE0-D3(BJ)": 10.06, "r²SCAN-D4": 9.88, "B2GP-PLYP-D3(BJ)": 10.27, "CCSD(T)": 10.43}, "Hartree–Fock_orbitals_[binding_eV,kinetic_eV,electrons]": [[11.0, 22.9, 2, "moved to the ionisation energy"], [11.5, 25.5, 2], [12.0, 24.7, 4], [12.7, 23.1, 4], [15.0, 21.9, 4], [15.3, 18.5, 2], [16.1, 16.2, 4], [18.6, 24.1, 2], [25.3, 10.5, 2], [29.2, 15.3, 4], [30.9, 14.8, 2], [210.4, 297.0, 2]], "BEB_cross_section_Å²": {"12 eV": 0.312, "15 eV": 2.07, "20 eV": 5.97, "30 eV": 11.2, "50 eV": 15.2, "70 eV": 15.8, "100 eV": 15.1, "200 eV": 11.5, "500 eV": 6.54, "1000 eV": 3.91}, "its_peak": {"eV": 68, "Å²": 15.8}, "BEB_rate_coefficient_for_Maxwellian_electrons_m³_per_s": {"kT = 2 eV": {"value": 3e-16, "with_the_methods'_highest_and_lowest_ionisation_energies": [2.9e-16, 3.4e-16]}, "kT = 3 eV": {"value": 2.9e-15, "with_the_methods'_highest_and_lowest_ionisation_energies": [2.8e-15, 3.1e-15]}, "kT = 5 eV": {"value": 2e-14, "with_the_methods'_highest_and_lowest_ionisation_energies": [2e-14, 2.1e-14]}, "kT = 10 eV": {"value": 1.1e-13, "with_the_methods'_highest_and_lowest_ionisation_energies": [1.1e-13, 1.1e-13]}}, "on_G₀W₀'s_levels": {"G₀W₀_levels_[binding_eV,kinetic_eV,electrons,make-up]": [[10.5, 23.1, 2, "65% Cl 3p, 22% As 4p"], [10.8, 25.9, 2, "100% Cl 3p"], [11.3, 24.8, 4, "98% Cl 3p"], [11.9, 23.2, 4, "98% Cl 3p"], [14.1, 22.5, 4, "64% Cl 3p"], [14.3, 18.7, 2, "45% Cl 3p, 24% B 2p"], [15.3, 16.0, 4, "40% H 1s, 39% As 4p"], [17.1, 24.5, 2, "44% Cl 3p"], [22.8, 10.6, 2, "56% As 4s, 28% H 1s"], [24.6, 15.4, 4, "80% Cl 3s"], [25.9, 15.0, 2, "69% Cl 3s, 22% B 2s"], [189.7, 296.6, 2, "100% B 1s", "DFT's"]], "BEB_cross_section_Å²": {"12 eV": 0.552, "15 eV": 2.81, "20 eV": 7.24, "30 eV": 13.0, "50 eV": 17.2, "70 eV": 17.6, "100 eV": 16.7, "200 eV": 12.6, "500 eV": 7.11, "1000 eV": 4.23}, "its_peak": {"eV": 65, "Å²": 17.7}, "BEB_rate_coefficient_for_Maxwellian_electrons_m³_per_s": {"kT = 2 eV": 4.1e-16, "kT = 3 eV": 3.7e-15, "kT = 5 eV": 2.5e-14, "kT = 10 eV": 1.3e-13}, "agreement": "Its first level, at 10.53 eV, is 2% above ωB97M-V's vertical ionisation energy without its spin–orbit shift. Its peak is 12% above that on Hartree–Fock's levels, and its rate at kT = 3 eV is 28% above theirs."}, "in_ωB97M-V": {"dipole_moment_D": 5.34, "mean_polarisability_Å³": 13.5}, "atoms_in_ωB97X-D3(BJ)_Å": "B 0.000 0.000 0.000; Cl 0.449 -1.604 -0.728; Cl -1.744 0.138 0.493; Cl 1.180 0.619 1.236; As 0.186 1.361 -1.607; H -0.706 1.115 -2.783; H 1.537 1.442 -2.245; H -0.100 2.795 -1.288", "run_times": ["ωB97X-D3(BJ) relaxations of a neutral species, with its vibrations, and its single points in four functionals and with spin–orbit coupling, and its ions at that structure, its Hartree–Fock orbitals and its dipole in small fields, in PySCF (8 atoms): 840 s on 4 vCPUs (AMD EPYC).", "ωB97X-D3(BJ) single points of a neutral and its cation, with the neutral's Hartree–Fock orbitals and G0W0 levels, in PySCF (8 atoms): 89 s on 4 vCPUs (AMD EPYC)."]}